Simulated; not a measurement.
{"formula": "Mg2TeS", "space_group": "R3m", "property": "Seebeck coefficient against doping and temperature", "of": {"carriers": "electrons"}, "method": {"name": "Boltzmann equation at a constant relaxation time, on r²SCAN's bands with spin–orbit coupling and without rVV10", "program": "The DFT code and BoltzTraP2 26.3.1", "known_error": "In our only tests with gaps over 1 eV in r²SCAN, on three oxides and TiCoSb, whose gaps reach 2.2 eV, it fell short of all 14 measured coefficients, typically by a third."}, "notes": ["BoltzTraP2 interpolated the bands from 128 k-points that symmetry leaves distinct, and misses further points near the edges by about 1 meV.", "Each mass is that of one parabolic band with as many electrons and the same conductivity or Seebeck coefficient.", "The values without an axis are for grains of all orientations side by side.", "While one sign of carrier conducts, the coefficient depends on how the relaxation time changes with energy, and not on its length. The second set of values has scattering in proportion to the density of states, which in doped crystals missed measurements by more, nearly always falling short, and sometimes had the wrong sign.", "Doping only moves the Fermi level in the static crystal's bands, which is crude at 10²¹ per cm³. Phonon drag and polarons are left out, and whether the crystal can be so doped or so heated isn't calculated.", "The remaining notes are on the crystal's structure and ground state.", "The gap in r²SCAN+rVV10 is typically 20 to 30% too narrow, by our tests.", "With spin–orbit coupling a gap in r²SCAN+rVV10 is usually too narrow, so it needn't be nearer the real one than the gap without."], "caution": "Some of these results are doubtful; see the notes after them.", "values": {"net_doping_per_cm3": [1e+18, 1e+19, 1e+20, 1e+21], "seebeck_coefficient_microvolt_per_K": {"300 K": [-323, -144, -39, null], "600 K": [-414, -223, -78, null], "900 K": [-472, -278, -120, null]}, "seebeck_coefficient_with_scattering_by_density_of_states_microvolt_per_K": {"300 K": [-273, -105, -20, null], "600 K": [-362, -175, -40, null], "900 K": [-413, -220, -60, null]}, "seebeck_coefficient_by_axis_microvolt_per_K": {"a": {"300 K": [-323, -144, -39, null], "600 K": [-414, -224, -79, null], "900 K": [-473, -279, -121, null]}, "c": {"300 K": [-323, -144, -39, null], "600 K": [-414, -223, -77, null], "900 K": [-471, -277, -118, null]}}, "conductivity_over_relaxation_time_1e18_per_ohm_m_s": {"300 K": [0.1, 1.0, 8.8, null], "600 K": [0.098, 0.97, 8.6, null], "900 K": [0.093, 0.92, 8.3, null]}, "conductivity_over_relaxation_time_by_axis_1e18_per_ohm_m_s": {"a": {"300 K": [0.097, 0.95, 8.3, null], "600 K": [0.092, 0.91, 8.1, null], "900 K": [0.088, 0.87, 7.9, null]}, "c": {"300 K": [0.12, 1.1, 9.8, null], "600 K": [0.11, 1.1, 9.6, null], "900 K": [0.1, 1.0, 9.3, null]}}, "undoped_seebeck_coefficient_microvolt_per_K": {"900 K": -461}, "undoped_seebeck_coefficient_with_scattering_by_density_of_states_microvolt_per_K": {"900 K": -966}, "undoped_seebeck_coefficient_by_axis_microvolt_per_K": {"a": {"900 K": -213}, "c": {"900 K": -1136}}, "undoped_conductivity_over_relaxation_time_1e18_per_ohm_m_s": {"900 K": 4.9e-05}, "undoped_conductivity_over_relaxation_time_by_axis_1e18_per_ohm_m_s": {"a": {"900 K": 5.3e-05}, "c": {"900 K": 3.9e-05}}, "undoped_carriers_of_each_sign_per_cm3": {"900 K": 380000000000000.0}, "fermi_level_above_the_conduction_band_bottom_eV": {"300 K": [-0.03, 0.05, 0.27, null], "600 K": [-0.12, 0.02, 0.26, null], "900 K": [-0.23, -0.04, 0.24, null]}, "conductivity_mass_in_electron_masses": {"300 K": [0.27, 0.28, 0.32, null], "600 K": [0.29, 0.29, 0.33, null], "900 K": [0.3, 0.31, 0.34, null]}, "seebeck_mass_in_electron_masses": {"300 K": [0.26, 0.27, 0.28, null], "600 K": [0.27, 0.27, 0.29, null], "900 K": [0.28, 0.29, 0.32, null]}, "highest_power_factor_over_relaxation_time_1e10_W_per_m_K2_s": {"300 K": 2.1, "600 K": 8.7, "900 K": 22}, "doping_at_that_power_factor_per_cm3": {"300 K": 1e+19, "600 K": 3e+20, "900 K": 4e+20}, "seebeck_coefficient_at_that_power_factor_microvolt_per_K": {"300 K": -131, "600 K": -61, "900 K": -92}, "with_a_coefficient_of_at_least_100_microvolt_per_K": {"highest_power_factor_over_relaxation_time_1e10_W_per_m_K2_s": {"600 K": 5.8, "900 K": 14}, "doping_at_that_power_factor_per_cm3": {"600 K": 4e+19, "900 K": 2e+20}, "seebeck_coefficient_at_that_power_factor_microvolt_per_K": {"600 K": -132, "900 K": -100}}, "gap_of_these_bands_eV": 1.84}, "structure": {"cell": {"a": 4.26, "c": 21.056}, "sites": [["Mg", "3a", 0, 0, 0], ["Mg", "3a", 0, 0, 0.4805], ["Te", "3a", 0, 0, 0.6124], ["S", "3a", 0, 0, 0.1159]], "relaxed_in": "r²SCAN+rVV10", "starting_structure": "a calculated one from the Materials Project"}, "ground_state": {"method": "r²SCAN+rVV10", "program": "dft", "energy_above_hull_meV_per_atom": 97, "magnetic_order": "none"}, "notes_on_the_results": {"notes": ["The bands have a gap of 1.84 eV, against a gap of 2.11 eV without spin–orbit coupling.", "Within 0.3 eV of their bottom, the conduction bands have minima at Γ (one valley).", "The undoped values hang on the gap, and the coefficient above all on the assumption that electrons and holes have the same relaxation time. At 900 K they hold only for a perfect crystal, since a real one's defects can outnumber so few carriers. At 900 K the coefficient can be tens of μV/K off, since the sums count no state over 18 kT from the Fermi level. At 300 and 600 K the gap is too wide for the sums to give them.", "A null Seebeck coefficient at one doping is where the Fermi level would lie over 0.5 eV beyond the gap, which wasn't calculated.", "The highest power factor is sought among the dopings of 10¹⁷ to 10²¹ per cm³ that give the coefficient the carriers' own sign, and leave the Fermi level within 0.5 eV of the gap. At 600 and 900 K it is still rising at one of those limits. At 600 and 900 K its coefficient is under 100 μV/K in size, so the carriers' own conduction of heat would leave a poor thermoelectric.", "The remaining notes are on the crystal's structure and ground state.", "Another structure of this formula, one from Alexandria in space group I-42d, lies 42 meV per atom below the crystal."]}, "run_times": {"this_property": ["r²SCAN single point, 2 runs (4 atoms): 5 s (108 k-points) and 6 s (392 k-points) on 4 vCPUs (AMD EPYC).", "r²SCAN single point with band energies, 2 runs (4 atoms, 108 k-points): 7 s (bands at 3 k-points) and 8 s (bands at 68 k-points) on 4 vCPUs (AMD EPYC).", "r²SCAN+SOC single point with band energies, 3 runs (4 atoms, 108 k-points): from 28 s (bands at 47 k-points) to 34 s (bands at 61 k-points) on 4 vCPUs (Intel Xeon), summing to 91 s.", "BoltzTraP2, band interpolation and Boltzmann transport (4 atoms, 6 bands, 128 irreducible k-points): 5 s on 4 vCPUs (AMD EPYC).", "BoltzTraP2, band interpolation and search for valleys (4 atoms, 6 bands, 128 irreducible k-points): 3 s on 4 vCPUs (Intel Xeon).", "Together these used 8.3 vCPU-minutes."]}}